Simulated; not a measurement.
{"formula": "Sr2MnPdO6", "space_group": "R-3", "property": "phonon spectrum", "method": {"name": "harmonic phonons by finite displacements in r²SCAN+U", "program": "The DFT code for the forces and phonopy 4.13 for the interpolation, with our own scripts for the force constants and sums", "known_error": "In our tests of r²SCAN on magnetic insulators, mostly with a U, the highest optical frequency at Γ, without any longitudinal shift, was typically 1% from the measured one and at worst 35% (17 crystals), and the entropy, which lacks the spins' part, up to 22% too low (4)."}, "notes": ["The force constants are from frozen waves at 4 distinct wavevectors, on a superlattice that is at least 10 Å across.", "The sums over the modes are given whether or not the crystal survives to each temperature, and leave out anharmonicity, thermal expansion and the spins' part.", "An instability between the calculated wavevectors could be missed, as could a weak one to a uniform strain.", "The Debye temperature is that of a Debye spectrum with the same mean frequency, and can lie far from the usual one, which rests on the sound waves.", "The dispersion's lines are in the reciprocal axes of the conventional cell, and run from Γ up to the wave that doubles the primitive cell. A point with * is interpolated, which is least sure for the lowest branches, and can make a real mode imaginary. Without the LO–TO splitting, its longitudinal modes may be too low at ζ = 0, and any interpolated point is less sure.", "Wavevectors q are in the reciprocal axes of the conventional cell.", "The remaining notes are on the crystal's structure and ground state.", "In our tests on oxides, the gap in r²SCAN with a U missed measured ones by 0.5 eV on average, and was about as often too wide as too narrow.", "r²SCAN+U can choose the wrong magnetic order, or give one to a crystal that really has none."], "caution": "Some of these results are doubtful; see the notes after them.", "structure": {"cell": {"a": 5.54, "c": 13.202}, "sites": [["Sr", "6c", 0, 0, 0.2501], ["Mn", "3a", 0, 0, 0], ["Pd", "3b", 0, 0, 0.5], ["O", "18f", 0.0092, 0.4493, 0.7482]], "relaxed_in": "r²SCAN+U (U = 1.7 eV on Mn)", "starting_structure": "a calculated one from the Alexandria database"}, "values": {"has_imaginary_modes": false, "highest_frequency_cm-1": 679, "optical_frequencies_at_gamma_cm-1": [84, 84, 145, 151, 157, 157, 177, 177, 177, 177, 201, 265, 282, 282, 309, 320, 370, 370, 373, 408, 408, 482, 515, 515, 592, 592, 673], "frequencies_at_zone_boundary_cm-1": {"q = (0, 1/2, 1)": [75, 96, 119, 122, 124, 129, 156, 170, 177, 183, 190, 213, 224, 244, 262, 273, 298, 313, 336, 358, 372, 390, 406, 430, 475, 507, 510, 594, 620, 667], "q = (1/2, 0, 1/2)": [79, 88, 116, 116, 125, 130, 157, 159, 174, 177, 218, 233, 242, 244, 261, 274, 281, 292, 361, 361, 382, 385, 414, 432, 547, 554, 577, 587, 618, 658], "q = (0, 0, 3/2)": [111, 111, 121, 121, 122, 125, 182, 182, 184, 184, 218, 246, 246, 254, 274, 274, 309, 313, 352, 364, 384, 384, 389, 389, 551, 551, 587, 587, 609, 652]}, "dispersion_cm-1": {"(ζ, 0, 0)": {"ζ = 0": [0, 0, 0, 84, 84, 145, 151, 157, 157, 177, 177, 177, 177, 201, 265, 282, 282, 309, 320, 370, 370, 373, 408, 408, 482, 515, 515, 592, 592, 673], "ζ = 3/4*": [90, 106, 113, 128, 132, 134, 163, 169, 176, 184, 192, 224, 237, 256, 261, 282, 298, 313, 332, 359, 378, 395, 401, 413, 503, 545, 578, 585, 599, 671], "ζ = 3/2": [75, 96, 119, 122, 124, 129, 156, 170, 177, 183, 190, 213, 224, 244, 262, 273, 298, 313, 336, 358, 372, 390, 406, 430, 475, 507, 510, 594, 620, 667]}, "(ζ, ζ, 0)": {"ζ = 0": [0, 0, 0, 84, 84, 145, 151, 157, 157, 177, 177, 177, 177, 201, 265, 282, 282, 309, 320, 370, 370, 373, 408, 408, 482, 515, 515, 592, 592, 673], "ζ = 1/3*": [77, 95, 113, 115, 127, 130, 161, 165, 180, 203, 207, 218, 233, 242, 261, 272, 282, 305, 352, 356, 383, 387, 423, 425, 500, 520, 551, 587, 626, 670], "ζ = 1/2": [75, 96, 119, 122, 124, 129, 156, 170, 177, 183, 190, 213, 224, 244, 262, 273, 298, 313, 336, 358, 372, 390, 406, 430, 475, 507, 510, 594, 620, 667]}, "(0, 0, ζ)": {"ζ = 0": [0, 0, 0, 84, 84, 145, 151, 157, 157, 177, 177, 177, 177, 201, 265, 282, 282, 309, 320, 370, 370, 373, 408, 408, 482, 515, 515, 592, 592, 673], "ζ = 3/4*": [78, 78, 114, 114, 120, 132, 159, 169, 169, 178, 178, 209, 209, 258, 290, 290, 297, 306, 320, 367, 367, 372, 403, 403, 523, 523, 530, 597, 597, 675], "ζ = 3/2": [111, 111, 121, 121, 122, 125, 182, 182, 184, 184, 218, 246, 246, 254, 274, 274, 309, 313, 352, 364, 384, 384, 389, 389, 551, 551, 587, 587, 609, 652]}}, "density_of_states": {"bin_width_cm-1": 40, "percent_of_modes": [0, 2, 9, 11, 14, 8, 8, 8, 5, 9, 6, 0, 5, 4, 5, 3, 3]}, "mean_frequency_cm-1": 304, "mean_frequency_by_element_cm-1": {"Sr": 144, "Mn": 278, "Pd": 241, "O": 372}, "debye_temperature_of_the_mean_frequency_K": 583, "widest_gap_cm-1": 43, "branch_groups": [{"branches": 24, "range_cm-1": [0, 432], "kinetic_energy_percent": {"O": 51, "Sr": 25, "Mn": 12, "Pd": 12}}, {"branches": 5, "range_cm-1": [475, 627], "kinetic_energy_percent": {"O": 94}}, {"branches": 1, "range_cm-1": [653, 679], "kinetic_energy_percent": {"O": 97}}], "zero_point_energy_meV_per_atom": 56.5, "vibrational_free_energy_meV_per_atom": {"50 K": 56, "100 K": 55, "200 K": 44, "298 K": 25, "600 K": -70, "1000 K": -254}, "vibrational_entropy_J_per_K_mol_atoms": {"50 K": 1.3, "100 K": 5.5, "200 K": 14.6, "298 K": 22.1, "600 K": 37.7, "1000 K": 50.0}, "isochoric_heat_capacity_J_per_K_mol_atoms": {"50 K": 3.3, "100 K": 9.3, "200 K": 16.9, "298 K": 20.4, "600 K": 23.6, "1000 K": 24.4}, "isochoric_specific_heat_at_298_K_J_per_g_K": 0.471, "mean_on_site_force_constant_N_per_m": {"Sr": 128, "Mn": 277, "Pd": 443, "O": 156}, "rms_displacement_along_one_axis_at_298_K_Å": {"Sr": 0.077, "Mn": 0.056, "Pd": 0.05, "O": 0.094}, "rms_displacement_along_one_axis_at_0_K_Å": {"Sr": 0.039, "Mn": 0.036, "Pd": 0.028, "O": 0.061}, "rms_displacement_by_axis_at_298_K_Å": {"Sr": {"c": 0.077, "perpendicular to c": 0.077}, "Mn": {"c": 0.056, "perpendicular to c": 0.057}, "Pd": {"c": 0.05, "perpendicular to c": 0.049}, "O": {"c": 0.106, "perpendicular to c": 0.088}}}, "ground_state": {"method": "r²SCAN+U", "program": "dft", "energy_above_hull_meV_per_atom": 64, "magnetic_order": "ferromagnetic"}, "notes_on_the_results": {"notes": ["With so small a gap the electrons are smeared by 0.15 eV, as a metal's are, which can put some of them across it.", "The band gap in r²SCAN+U is too small for Born charges, so the LO–TO splitting is left out near Γ, and the top of each band of modes may be too low. So may the highest frequency, and any gap between the bands may be too wide or not be real.", "The zone's boundary is listed only where a wave doubles the cell. The softest mode there has 58% of its kinetic energy on O and 42% on Sr. O moves furthest.", "The forces are those of its calculated ferromagnetic order at 0 K."]}, "run_times": {"this_property": ["r²SCAN+U single point, 51 runs (spin-polarised): from 17 s (10 atoms, 8×8×8 k-mesh) to 2.6 min (20 atoms, 256 k-points) on 16 vCPUs, summing to 62 min.", "phonopy, phonon spectrum and thermal properties from given force constants (10 atoms): 2 s on 4 vCPUs (AMD EPYC).", "phonopy, phonon density of states from given force constants (10 atoms): 2 s on 4 vCPUs (AMD EPYC).", "phonopy, phonon dispersion from given force constants (10 atoms): 2 s on 4 vCPUs (AMD EPYC).", "Together these used 17 vCPU-hours."]}}